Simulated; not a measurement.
{"formula": "Rh2ZnIn", "space_group": "P4/mmm", "property": "electron–phonon coupling and superconductivity", "method": {"name": "Harmonic phonons and their coupling to the electrons by linear response in r²SCAN, without spin–orbit coupling, and then the isotropic Eliashberg equations, with an assumed μ* of 0.13, the conventional value (arXiv:cond-mat/9604124), which we take at the phonons' root mean square energy", "program": "dft", "known_error": "In our tests on 39 superconductors it gave 0.3 to 5.5 times the measured transition temperature, and typically 1.3 times, on 20 its λ was typically 1.5 times the value inferred from experiment, and a few metals that hardly superconduct, or don't, got transitions of up to 12 K."}, "notes": ["The mesh of phonons stands for a supercell 11 Å wide. The electrons' smearing of 0.4 eV, with which the phonons were calculated, can hide a weak charge-density wave. For the sums over the Fermi surface, the phonons and their coupling were interpolated onto a much denser mesh.", "A transition temperature of zero means that none was found down to 0.1 K."], "caution": "Some of these results are doubtful; see the notes after them.", "structure": {"cell": {"a": 3.105, "c": 6.154}, "sites": [["Rh", "2g", 0, 0, 0.2341], ["Zn", "1c", 0.5, 0.5, 0], ["In", "1d", 0.5, 0.5, 0.5]], "relaxed_in": "r²SCAN", "starting_structure": "a calculated one from the Open Quantum Materials Database"}, "values": {"electron_phonon_coupling_lambda": 0.09, "lambda_by_the_element_that_moves": {"Rh": 0.05, "Zn": 0.02, "In": 0.02}, "three_lowest_branches_share_of_lambda_percent": 43, "most_strongly_coupled_share_of_the_zone_that_gives_half_of_lambda_percent": 28, "superconducting_temperature_K": 0.0, "superconducting_temperature_at_other_mu_star_K": {"0.10": 0, "0.16": 0}, "superconducting_temperature_anisotropic_K": 0.0, "sommerfeld_coefficient_with_phonon_enhancement_mJ_per_K2_per_mol_of_formula_units": 3.3, "states_of_both_spins_at_fermi_level_per_eV_per_atom": 0.32, "plasma_energy_eV": 5.4, "root_mean_square_fermi_speed_1e6_m_per_s": 0.73, "coupling_weighted_logarithmic_mean_phonon_energy_meV": 15, "coupling_weighted_root_mean_square_phonon_energy_meV": 17, "lambda_times_mean_square_phonon_energy_meV2": 28, "phonon_energy_below_which_half_of_lambda_lies_meV": 16, "highest_phonon_energy_meV": 30}, "ground_state": {"method": "r²SCAN", "program": "dft", "energy_above_hull_meV_per_atom": 0, "magnetic_order": "none"}, "notes_on_the_results": {"notes": ["With an eighth of the points on the mesh for the Fermi surface, λ comes out within 1%. The full mesh's density of states is within 3% of the converged one. The phonons' own mesh wasn't refined. At q = (0, 0, 0.5), q = (0.5, 0, 0), q = (0.5, 0, 0.5) and q = (0.5, 0.5, 0) in the reciprocal axes of the cell that is given, where a distortion would double the primitive cell, the phonons are merely interpolated, so an instability there could be missed."]}, "run_times": {"this_property": ["r²SCAN single point (4 atoms, 144 k-points): 7 s on 4 vCPUs (Intel Xeon).", "r²SCAN relaxation (4 atoms, 576 k-points, 4 steps): 9 s on 4 vCPUs (Intel Xeon).", "r²SCAN relaxation (4 atoms, 3,584 k-points, 4 steps): 14 s on 16 vCPUs (Intel Xeon).", "r²SCAN DFPT electron–phonon coupling with its ground state, Boltzmann resistivity and Eliashberg equations (4 atoms, 486 k-points, 18-point q-mesh, 9,216-point fine k- and q-mesh): 22 min on 16 vCPUs (AMD EPYC).", "Together these used 5.8 vCPU-hours."]}}